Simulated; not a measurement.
{"formula": "GdAsO3", "space_group": "P2_1/c", "property": "Mössbauer parameters", "of": {"nucleus": "155Gd"}, "method": {"name": "r²SCAN", "program": "dft", "known_error": "In our tests its isomer shifts missed 17 measured ones by 0.02 mm/s on average, of a range of 0.7."}, "notes": ["The parameters are for atoms at rest. Velocities are for the γ ray of 86.5 keV. The coupling is eQVzz, for the ground level's tabulated quadrupole moment Q of +1270 mb (Stone, IAEA, INDC(NDS)-0833, 2021).", "The isomer shift is against a source in SmPd₃, from the density at the nucleus by a straight line that is fitted to the measured shifts of 17 sites. Thirteen of those sites are in closely related silicides, and none is in an oxide. In our tests on three metals, Vzz was 0.4 to 1.6 times the measured one.", "Spin–orbit coupling is left out, which can move the gradients at and beside Gd. In our tests it moved some heavy elements' by next to nothing, and Bi's in Bi₂Se₃ by over half.", "The gradients are those of the magnetic state, whose order, uneven filling of the orbitals or slight distortion can give a site a gradient or an asymmetry that the structure's symmetry forbids.", "The remaining notes are on the crystal's structure and ground state.", "The gap in r²SCAN is typically 20 to 30% too narrow, by our tests.", "r²SCAN can choose the wrong magnetic order, or give one to a crystal that really has none."], "caution": "The crystal's structure or ground state is in some doubt; see the notes after the results.", "structure": {"cell": {"a": 4.305, "b": 11.526, "c": 6.706, "beta": 128.72}, "sites": [["Gd", "4e", 0.2777, 0.1506, 0.2219], ["As", "4e", 0.278, 0.0706, 0.7425], ["O", "4e", -0.1009, 0.0559, 0.7701], ["O", "4e", 0.0599, 0.1709, 0.4885], ["O", "4e", 0.4373, 0.6754, 0.513]], "relaxed_in": "r²SCAN", "starting_structure": "a calculated one from the Alexandria database"}, "values": {"sites": {"Gd": {"isomer_shift_mm_per_s": 0.62, "quadrupole_coupling_mm_per_s": 4.31, "Vzz_1e21_V_per_m2": 9.8, "asymmetry": 0.72, "Vzz_axis": "at 48° to its shortest bond (to O)"}}}, "ground_state": {"method": "r²SCAN", "program": "dft", "energy_above_hull_meV_per_atom": 43, "magnetic_order": "ferromagnetic", "kind_of_order_is_decided_in_this_method": false}, "notes_on_the_results": {"notes": ["No hyperfine field is given, since in our tests at Eu and Gd its contact part was 3 to 8 times the whole measured field.", "The remaining notes are on the crystal's structure and ground state.", "The crystal's relaxation moved far from the starting structure.", "The magnetic order is undecided, since the lowest states are too close to rank with confidence.", "The gap depends on the order: in r²SCAN and on the same k-points, another state, with opposed spins and no net moment, has a gap that is 0.08 eV wider."]}, "run_times": {"this_property": ["r²SCAN single point with electric field gradients (20 atoms, 168 k-points, spin-polarised): 95 s on 16 vCPUs (Intel Xeon)."]}}